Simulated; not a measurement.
{"formula": "KLiHg2F8", "space_group": "P-1", "property": "orbital make-up of the electronic states", "method": {"name": "r²SCAN, with Löwdin's projections of the states", "program": "our DFT code", "known_error": "In our tests on 61 crystals, our DFT code and VASP agreed within 0.05 eV on a centre and 1 point on a share nine times in ten, but another choice of orbitals often changes a share by 10 to 60% of itself, and typically moves a centre by 0.1 eV, or by 0.3 for an early metal's d and 0.7 for a metal's p."}, "notes": ["Our DFT code projects the states on free atoms' orbitals, made orthogonal by Löwdin's method, and our own script averages over energy, so counts and shares are approximate.", "A shell's centre is the mean energy of the middle 80% of its filled states, over all its element's atoms, and its marks are the means around their 10% and 90% points. Its count includes its share of the bonds, so a formally empty shell has one too.", "What a shell has below the lowest energy that is counted, as in the 2s bands of N, O and F, is left out, so its count can be short.", "Energies are from the valence-band top, and states are counted down to −12 eV, or −17 for K 3p and Hg 5d. A shell may have gaps between its marks, so its centre is a mean and needn't be a level. Weight in a distant band can pull a mark far out, and the centre too.", "The shares of the highest filled and the lowest empty state are means over any states that are degenerate with them. Those within 0.3 eV can differ, since a flatter band nearby can outweigh that state.", "The rest of the states lies in shells that aren't named, such as most elements' outer s, or in no orbital, as between the atoms. Most metals' empty p shells aren't projected on, so their neighbours' counts and shares take in part of that weight.", "These states are calculated without spin–orbit coupling, which would split Hg 5d.", "The remaining notes are on the crystal's structure and ground state.", "r²SCAN can choose the wrong magnetic order, or give one to a crystal that really has none."], "structure": {"cell": {"a": 4.502, "b": 5.171, "c": 7.766, "alpha": 85.33, "beta": 90.27, "gamma": 86.25}, "sites": [["K", "1a", 0, 0, 0], ["Li", "1b", 0, 0, 0.5], ["Hg", "2i", 0.4728, 0.4927, 0.2745], ["F", "2i", 0.1161, 0.7524, 0.3057], ["F", "2i", 0.1526, 0.756, 0.7285], ["F", "2i", 0.35, 0.2505, 0.4822], ["F", "2i", 0.4425, 0.2738, 0.9435]], "relaxed_in": "r²SCAN", "starting_structure": "a calculated one from the Alexandria database"}, "values": {"filled_shells": {"K 3p": {"electrons_per_atom": 6.0, "centre_eV": -9.74, "lower_mark_eV": -9.8, "upper_mark_eV": -9.7}, "Hg 5d": {"electrons_per_atom": 9.5, "centre_eV": -5.22, "lower_mark_eV": -6.4, "upper_mark_eV": -2.0}, "F 2p": {"electrons_per_atom": 5.6, "centre_eV": -2.25, "lower_mark_eV": -4.9, "upper_mark_eV": -1.2}}, "shares_within_0.3_eV_of_the_valence_band_top_percent": {"F 2p": 67, "Hg 5d": 31, "the rest": 2}, "shares_within_0.3_eV_of_the_conduction_band_bottom_percent": {"F 2p": 65, "Hg 5d": 33, "the rest": 2}, "shares_of_the_highest_filled_state_percent": {"F 2p": 68, "Hg 5d": 31, "the rest": 1}, "shares_of_the_lowest_empty_state_percent": {"F 2p": 64, "Hg 5d": 33, "the rest": 3}}, "ground_state": {"method": "r²SCAN", "program": "our DFT code", "energy_above_hull_meV_per_atom": 44, "magnetic_order": "antiferromagnetic"}, "notes_on_the_results": {"notes": ["The highest energy at which K 3p holds most of the states is −9.63 eV, and the next band begins 2.60 eV above that.", "The remaining notes are on the crystal's structure and ground state.", "At its size, the gap in r²SCAN is typically 20 to 40% too narrow, by our tests, and can be under half the real one."]}, "run_times": {"this_property": ["Our DFT code, r²SCAN single point with density of states (24 atoms, 112 k-points, 637-point k-mesh for the density of states, spin-polarised): 2.5 min on 16 vCPUs (Intel Xeon)."]}}